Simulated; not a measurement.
{"series": "the passivants of one O vacancy (at O278, a vacancy of O) in a stack of SiO₂ on the polar faces of 4H-SiC, by the passivant", "what_changes": "the passivant", "about": "These values are gathered from the members' own records, and the series may have further members that aren't given here. A pair of members is compared in the methods that have both. The methods disagree on it if two put it in opposite orders, each by more than any stated margin, and it's otherwise too close to tell if one is within that margin. Signs are counted likewise. A percentage is null where the mean size is within the margin. Agreement between methods doesn't show that they're right.", "quantities": [{"quantity": "the binding energy against the free atoms or radicals, in eV, with the Fermi level at mid-gap in 4H-SiC", "methods_and_checks": ["Plane-wave PAW DFT, with waves that fade out about a cutoff of 510 eV and end at 561, the one k-point (¼, ¼, ¼) and 0.01 eV of Gaussian smearing. The meta-GGA r²SCAN and the screened hybrid HSE06 each relaxed all the atoms, at a fixed lattice. The learned potential PET-MAD proposed the forms. Each defect is in its lowest held charge, and a group such as OH is whole unless a note says otherwise. A layer's band edges are calculated apart, in the same functional on a k-mesh, and lined up by the potential at its inner atoms. They are the bulk material's, and lack a thin layer's confinement, though a monolayer's are those of the lone sheet. A crystal's have r²SCAN's shift from spin–orbit coupling, which nothing else has, and a glass's lie in the tails of its bands. Against 10 measured activation energies of H₂'s reaction with dangling bonds and of the H's loss, with zero-point terms, HSE06 was 0.35 eV off on average (16% of their size). That missed our marks, but beat predicting no change between like cases. The others' mean misses were: HISS 0.36 eV (17%), r²SCAN 0.39 eV (18%). At the Si and Ge of a channel, its barriers counted from H₂ in the gas were on average 0.33 eV too low (21%), and its energies to free an H atom 0.48 eV too high (18%). Some of the measured barriers count from H₂ dissolved in the oxide, which could move that first error by 0.1 eV (6%) either way. Those are all in Si, SiGe, SiC or SiO₂, and no other material's, passivant's or step's energy was checked. r²SCAN's anharmonic X–H stretches were on average 2.6% from 12 measured ones, some of them on free surfaces. That failed our check, as it did no better between like cases than predicting no change. Against 10 measured levels of dangling bonds at Si and SiC under SiO₂, HSE06 was 0.58 eV off on average (28% of the gap). That failed our check, as it did no better between like cases than predicting no change. On Si its +1/0 levels were on average 0.31 eV too low (28%), and its 0/−1 levels 0.13 eV too high (12%). On SiC those of a C adatom over a second-layer C, which may not be the measured centre, were 2.01 eV too high (62%). On the hollow site, which was tried afterwards, its +1/0 level was 0.43 eV too low (13%), and its 0/−1 level 0.92 eV too high (28%). Against 46 measured levels of main-group defects in bulk crystals, placed in the middle of such stacks' channels, HSE06 gave a value for 43, and was 0.13 eV off on average (7% of the gap). That missed our marks, but beat predicting no change between like cases. Against 24 measured levels of transition metals placed likewise, HSE06 was 0.18 eV off on average (13% of the gap). That passed our check. Against 9 measured levels in insulators, which are less surely assigned, HSE06 gave a value for 7, and was 0.54 eV off on average (8% of the insulator's calculated gap), mostly too low. That missed our marks, but beat predicting no change between like cases. Against 36 measured valence offsets at insulators, HSE06 was 0.73 eV off on average (36% of their size), mostly too low. That missed our marks, but beat predicting no change between like cases. HSE06's isotropic hyperfine couplings were a median of 22% from 9 measured ones. That missed our marks, but beat predicting no change between like cases. For SiO₂ on the polar faces of 4H-SiC, the HSE06 barrier for holes from 4H-SiC into amorphous SiO₂, at its (0001) face, is 0.64 eV (23%) under the median of 4 laboratories' measurements, which span 1.1 eV. For SiO₂ on the polar faces of 4H-SiC, the HSE06 barrier for electrons from the valence edge of 4H-SiC into amorphous SiO₂, at its (0001) face, is 0.72 eV (12%) under one laboratory's measurement."], "members": [{"member": "2 F", "HSE06": 10.08, "HISS": 10.39, "r²SCAN": 10.65}, {"member": "2 H", "note": "With the passivant: In HSE06 these atoms have left their sites in the clean stack, by up to 2.5 Å: in charge +2 and +1, C181. The energies and levels of such a charge include that rearrangement. With the passivant: In HSE06's charge +2 and +1 the defect's rebonding has left Si176 short of a bond, about 5 Å away and 1.1 Å into the 4H-SiC from interface 1, the Si face, (0001), of 4H-SiC under SiO₂. In HSE06's charge +2 and +1 the defect's rebonding has left Si178 short of a bond, about 5 Å away and 0.7 Å into the 4H-SiC from interface 1, the Si face, (0001), of 4H-SiC under SiO₂. In charge +1 an unpaired electron is centred there. A carrier on such an atom counts as staying at the defect, but the place given and the model of the images don't follow it there. ", "HSE06": 4.95, "HISS": 5.09, "r²SCAN": 5.19}, {"member": "F", "note": "At mid-gap HSE06 has the charge 0 when bare, and +1 with the passivant. In HSE06's charge 0 the passivant has left the defect's own atoms, and bonds to Si175. In HSE06's charge −1 the passivant has left the defect's own atoms, and bonds to Si175. With the passivant: In r²SCAN charge 0 lies 1.06 eV lower, by its relaxation alone, once the defect has moved to a site nearby, which isn't counted here. With the passivant: In charge −1 the atoms ended in different forms in HSE06 and r²SCAN, so part of their difference is one of structure.", "HSE06": 4.92, "HISS": 5.23, "r²SCAN": 5.18}, {"member": "H", "note": "In HSE06's charge +1 the passivant has left the defect's own atoms, and bonds to Si175. In HSE06's charge 0 the passivant has left the defect's own atoms, and bonds to Si175. In HSE06's charge −1 the passivant has left the defect's own atoms, and bonds to Si175. ", "HSE06": 2.23, "HISS": 2.44, "r²SCAN": 2.47}, {"member": "NH", "note": "In HSE06's charge +2 the group has come apart, as H284 has left it. In HSE06's charge +1 the group has come apart, as H284 has left it. In HSE06's charge −1 the group has come apart, as H284 has left it. In HSE06's charge −2 the group has come apart, as H284 has left it. With the passivant: In HSE06 these atoms have left their sites in the clean stack, by up to 2.1 Å: in charge +2, +1, −1 and −2, C181. The energies and levels of such a charge include that rearrangement. With the passivant: In HSE06's charge +2 and +1 the defect's rebonding has left Si176 short of a bond, about 4 Å away and 0.8 Å into the 4H-SiC from interface 1, the Si face, (0001), of 4H-SiC under SiO₂. In charge +1 an unpaired electron is centred there. In HSE06's charge −2 the defect's rebonding has left Si178 short of a bond, about 3 Å away and 0.5 Å into the 4H-SiC from interface 1, the Si face, (0001), of 4H-SiC under SiO₂. A carrier on such an atom counts as staying at the defect, but the place given and the model of the images don't follow it there. ", "HSE06": 6.18, "HISS": 6.37, "r²SCAN": 6.33}], "agreement": {"margin": 0.05, "all methods": {"on_each_member's_sign": {"agree": 5, "disagree": 0}, "on_each_pair's_order": {"agree": 9, "disagree": 0, "too_close_to_tell": 1}}, "HISS against HSE06": {"on_each_member's_sign": {"agree": 5, "disagree": 0}, "on_each_pair's_order": {"agree": 9, "disagree": 0, "too_close_to_tell": 1}, "mean_difference": 0.232, "mean_absolute_difference_as_percent_of_the_mean_size": 4.1, "mean_absolute_difference_in_changes_between_members_as_percent_of_their_mean_size": 2.7}, "r²SCAN against HSE06": {"on_each_member's_sign": {"agree": 5, "disagree": 0}, "on_each_pair's_order": {"agree": 9, "disagree": 0, "too_close_to_tell": 1}, "mean_difference": 0.292, "mean_absolute_difference_as_percent_of_the_mean_size": 5.1, "mean_absolute_difference_in_changes_between_members_as_percent_of_their_mean_size": 5.1}}}, {"quantity": "the energy that passivation takes up, in eV, with atoms exchanged with their elements and the Fermi level at mid-gap in 4H-SiC", "methods_and_checks": ["Plane-wave PAW DFT, with waves that fade out about a cutoff of 510 eV and end at 561, the one k-point (¼, ¼, ¼) and 0.01 eV of Gaussian smearing. The meta-GGA r²SCAN and the screened hybrid HSE06 each relaxed all the atoms, at a fixed lattice. The learned potential PET-MAD proposed the forms. Each defect is in its lowest held charge, and a group such as OH is whole unless a note says otherwise. A layer's band edges are calculated apart, in the same functional on a k-mesh, and lined up by the potential at its inner atoms. They are the bulk material's, and lack a thin layer's confinement, though a monolayer's are those of the lone sheet. A crystal's have r²SCAN's shift from spin–orbit coupling, which nothing else has, and a glass's lie in the tails of its bands. Against 10 measured activation energies of H₂'s reaction with dangling bonds and of the H's loss, with zero-point terms, HSE06 was 0.35 eV off on average (16% of their size). That missed our marks, but beat predicting no change between like cases. The others' mean misses were: HISS 0.36 eV (17%), r²SCAN 0.39 eV (18%). At the Si and Ge of a channel, its barriers counted from H₂ in the gas were on average 0.33 eV too low (21%), and its energies to free an H atom 0.48 eV too high (18%). Some of the measured barriers count from H₂ dissolved in the oxide, which could move that first error by 0.1 eV (6%) either way. Those are all in Si, SiGe, SiC or SiO₂, and no other material's, passivant's or step's energy was checked. r²SCAN's anharmonic X–H stretches were on average 2.6% from 12 measured ones, some of them on free surfaces. That failed our check, as it did no better between like cases than predicting no change. Against 10 measured levels of dangling bonds at Si and SiC under SiO₂, HSE06 was 0.58 eV off on average (28% of the gap). That failed our check, as it did no better between like cases than predicting no change. On Si its +1/0 levels were on average 0.31 eV too low (28%), and its 0/−1 levels 0.13 eV too high (12%). On SiC those of a C adatom over a second-layer C, which may not be the measured centre, were 2.01 eV too high (62%). On the hollow site, which was tried afterwards, its +1/0 level was 0.43 eV too low (13%), and its 0/−1 level 0.92 eV too high (28%). Against 46 measured levels of main-group defects in bulk crystals, placed in the middle of such stacks' channels, HSE06 gave a value for 43, and was 0.13 eV off on average (7% of the gap). That missed our marks, but beat predicting no change between like cases. Against 24 measured levels of transition metals placed likewise, HSE06 was 0.18 eV off on average (13% of the gap). That passed our check. Against 9 measured levels in insulators, which are less surely assigned, HSE06 gave a value for 7, and was 0.54 eV off on average (8% of the insulator's calculated gap), mostly too low. That missed our marks, but beat predicting no change between like cases. Against 36 measured valence offsets at insulators, HSE06 was 0.73 eV off on average (36% of their size), mostly too low. That missed our marks, but beat predicting no change between like cases. HSE06's isotropic hyperfine couplings were a median of 22% from 9 measured ones. That missed our marks, but beat predicting no change between like cases. For SiO₂ on the polar faces of 4H-SiC, the HSE06 barrier for holes from 4H-SiC into amorphous SiO₂, at its (0001) face, is 0.64 eV (23%) under the median of 4 laboratories' measurements, which span 1.1 eV. For SiO₂ on the polar faces of 4H-SiC, the HSE06 barrier for electrons from the valence edge of 4H-SiC into amorphous SiO₂, at its (0001) face, is 0.72 eV (12%) under one laboratory's measurement."], "members": [{"member": "2 F", "HSE06": -8.53, "HISS": -9.1, "r²SCAN": -8.94}, {"member": "2 H", "note": "With the passivant: In HSE06 these atoms have left their sites in the clean stack, by up to 2.5 Å: in charge +2 and +1, C181. The energies and levels of such a charge include that rearrangement. With the passivant: In HSE06's charge +2 and +1 the defect's rebonding has left Si176 short of a bond, about 5 Å away and 1.1 Å into the 4H-SiC from interface 1, the Si face, (0001), of 4H-SiC under SiO₂. In HSE06's charge +2 and +1 the defect's rebonding has left Si178 short of a bond, about 5 Å away and 0.7 Å into the 4H-SiC from interface 1, the Si face, (0001), of 4H-SiC under SiO₂. In charge +1 an unpaired electron is centred there. A carrier on such an atom counts as staying at the defect, but the place given and the model of the images don't follow it there. ", "HSE06": -0.42, "HISS": -0.57, "r²SCAN": -0.52}, {"member": "F", "note": "At mid-gap HSE06 has the charge 0 when bare, and +1 with the passivant. In HSE06's charge 0 the passivant has left the defect's own atoms, and bonds to Si175. In HSE06's charge −1 the passivant has left the defect's own atoms, and bonds to Si175. With the passivant: In r²SCAN charge 0 lies 1.06 eV lower, by its relaxation alone, once the defect has moved to a site nearby, which isn't counted here. With the passivant: In charge −1 the atoms ended in different forms in HSE06 and r²SCAN, so part of their difference is one of structure.", "HSE06": -4.15, "HISS": -4.58, "r²SCAN": -4.32}, {"member": "H", "note": "In HSE06's charge +1 the passivant has left the defect's own atoms, and bonds to Si175. In HSE06's charge 0 the passivant has left the defect's own atoms, and bonds to Si175. In HSE06's charge −1 the passivant has left the defect's own atoms, and bonds to Si175. ", "HSE06": 0.03, "HISS": -0.18, "r²SCAN": -0.14}, {"member": "NH", "note": "In HSE06's charge +2 the group has come apart, as H284 has left it. In HSE06's charge +1 the group has come apart, as H284 has left it. In HSE06's charge −1 the group has come apart, as H284 has left it. In HSE06's charge −2 the group has come apart, as H284 has left it. With the passivant: In HSE06 these atoms have left their sites in the clean stack, by up to 2.1 Å: in charge +2, +1, −1 and −2, C181. The energies and levels of such a charge include that rearrangement. With the passivant: In HSE06's charge +2 and +1 the defect's rebonding has left Si176 short of a bond, about 4 Å away and 0.8 Å into the 4H-SiC from interface 1, the Si face, (0001), of 4H-SiC under SiO₂. In charge +1 an unpaired electron is centred there. In HSE06's charge −2 the defect's rebonding has left Si178 short of a bond, about 3 Å away and 0.5 Å into the 4H-SiC from interface 1, the Si face, (0001), of 4H-SiC under SiO₂. A carrier on such an atom counts as staying at the defect, but the place given and the model of the images don't follow it there. ", "HSE06": -2.71, "HISS": -3.07, "r²SCAN": -2.87}], "agreement": {"margin": 0.05, "all methods": {"on_each_member's_sign": {"agree": 4, "disagree": 0, "too_close_to_tell": 1}, "on_each_pair's_order": {"agree": 10, "disagree": 0}}, "HISS against HSE06": {"on_each_member's_sign": {"agree": 4, "disagree": 0, "too_close_to_tell": 1}, "on_each_pair's_order": {"agree": 10, "disagree": 0}, "mean_difference": -0.344, "mean_absolute_difference_as_percent_of_the_mean_size": 10.9, "mean_absolute_difference_in_changes_between_members_as_percent_of_their_mean_size": 5.1}, "r²SCAN against HSE06": {"on_each_member's_sign": {"agree": 4, "disagree": 0, "too_close_to_tell": 1}, "on_each_pair's_order": {"agree": 10, "disagree": 0}, "mean_difference": -0.202, "mean_absolute_difference_as_percent_of_the_mean_size": 6.4, "mean_absolute_difference_in_changes_between_members_as_percent_of_their_mean_size": 3.0}}}, {"quantity": "the level +2/+1 with the passivant, in eV over the valence edge of 4H-SiC", "methods_and_checks": ["Plane-wave PAW DFT, with waves that fade out about a cutoff of 510 eV and end at 561, the one k-point (¼, ¼, ¼) and 0.01 eV of Gaussian smearing. The meta-GGA r²SCAN and the screened hybrid HSE06 each relaxed all the atoms, at a fixed lattice. The learned potential PET-MAD proposed the forms. Each defect is in its lowest held charge, and a group such as OH is whole unless a note says otherwise. A layer's band edges are calculated apart, in the same functional on a k-mesh, and lined up by the potential at its inner atoms. They are the bulk material's, and lack a thin layer's confinement, though a monolayer's are those of the lone sheet. A crystal's have r²SCAN's shift from spin–orbit coupling, which nothing else has, and a glass's lie in the tails of its bands. Against 10 measured activation energies of H₂'s reaction with dangling bonds and of the H's loss, with zero-point terms, HSE06 was 0.35 eV off on average (16% of their size). That missed our marks, but beat predicting no change between like cases. The others' mean misses were: HISS 0.36 eV (17%), r²SCAN 0.39 eV (18%). At the Si and Ge of a channel, its barriers counted from H₂ in the gas were on average 0.33 eV too low (21%), and its energies to free an H atom 0.48 eV too high (18%). Some of the measured barriers count from H₂ dissolved in the oxide, which could move that first error by 0.1 eV (6%) either way. Those are all in Si, SiGe, SiC or SiO₂, and no other material's, passivant's or step's energy was checked. r²SCAN's anharmonic X–H stretches were on average 2.6% from 12 measured ones, some of them on free surfaces. That failed our check, as it did no better between like cases than predicting no change. Against 10 measured levels of dangling bonds at Si and SiC under SiO₂, HSE06 was 0.58 eV off on average (28% of the gap). That failed our check, as it did no better between like cases than predicting no change. On Si its +1/0 levels were on average 0.31 eV too low (28%), and its 0/−1 levels 0.13 eV too high (12%). On SiC those of a C adatom over a second-layer C, which may not be the measured centre, were 2.01 eV too high (62%). On the hollow site, which was tried afterwards, its +1/0 level was 0.43 eV too low (13%), and its 0/−1 level 0.92 eV too high (28%). Against 46 measured levels of main-group defects in bulk crystals, placed in the middle of such stacks' channels, HSE06 gave a value for 43, and was 0.13 eV off on average (7% of the gap). That missed our marks, but beat predicting no change between like cases. Against 24 measured levels of transition metals placed likewise, HSE06 was 0.18 eV off on average (13% of the gap). That passed our check. Against 9 measured levels in insulators, which are less surely assigned, HSE06 gave a value for 7, and was 0.54 eV off on average (8% of the insulator's calculated gap), mostly too low. That missed our marks, but beat predicting no change between like cases. Against 36 measured valence offsets at insulators, HSE06 was 0.73 eV off on average (36% of their size), mostly too low. That missed our marks, but beat predicting no change between like cases. HSE06's isotropic hyperfine couplings were a median of 22% from 9 measured ones. That missed our marks, but beat predicting no change between like cases. For SiO₂ on the polar faces of 4H-SiC, the HSE06 barrier for holes from 4H-SiC into amorphous SiO₂, at its (0001) face, is 0.64 eV (23%) under the median of 4 laboratories' measurements, which span 1.1 eV. For SiO₂ on the polar faces of 4H-SiC, the HSE06 barrier for electrons from the valence edge of 4H-SiC into amorphous SiO₂, at its (0001) face, is 0.72 eV (12%) under one laboratory's measurement."], "members": [{"member": "2 H", "note": "In HSE06 these two charges are never the lowest together. With the passivant: In HSE06 these atoms have left their sites in the clean stack, by up to 2.5 Å: in charge +2 and +1, C181. The energies and levels of such a charge include that rearrangement. With the passivant: In HSE06's charge +2 and +1 the defect's rebonding has left Si176 short of a bond, about 5 Å away and 1.1 Å into the 4H-SiC from interface 1, the Si face, (0001), of 4H-SiC under SiO₂. In HSE06's charge +2 and +1 the defect's rebonding has left Si178 short of a bond, about 5 Å away and 0.7 Å into the 4H-SiC from interface 1, the Si face, (0001), of 4H-SiC under SiO₂. In charge +1 an unpaired electron is centred there. A carrier on such an atom counts as staying at the defect, but the place given and the model of the images don't follow it there. ", "HSE06": 1.16, "HISS": 1.42, "TASK": 0.81, "r²SCAN": 0.69}, {"member": "NH", "note": "In HSE06's charge +2 the group has come apart, as H284 has left it. In HSE06's charge +1 the group has come apart, as H284 has left it. In HSE06's charge −1 the group has come apart, as H284 has left it. In HSE06's charge −2 the group has come apart, as H284 has left it. With the passivant: In HSE06 these atoms have left their sites in the clean stack, by up to 2.1 Å: in charge +2, +1, −1 and −2, C181. The energies and levels of such a charge include that rearrangement. With the passivant: In HSE06's charge +2 and +1 the defect's rebonding has left Si176 short of a bond, about 4 Å away and 0.8 Å into the 4H-SiC from interface 1, the Si face, (0001), of 4H-SiC under SiO₂. In charge +1 an unpaired electron is centred there. In HSE06's charge −2 the defect's rebonding has left Si178 short of a bond, about 3 Å away and 0.5 Å into the 4H-SiC from interface 1, the Si face, (0001), of 4H-SiC under SiO₂. A carrier on such an atom counts as staying at the defect, but the place given and the model of the images don't follow it there. ", "HSE06": 1.23, "HISS": 1.49, "TASK": 0.89, "r²SCAN": 0.75}], "agreement": {"margin": 0.05, "HISS against HSE06": {"on_each_member's_sign": {"agree": 2, "disagree": 0}, "on_each_pair's_order": {"agree": 1, "disagree": 0}, "mean_difference": 0.26, "mean_absolute_difference_as_percent_of_the_mean_size": 21.8, "mean_absolute_difference_in_changes_between_members_as_percent_of_their_mean_size": 0.0}, "TASK against HSE06": {"on_each_member's_sign": {"agree": 2, "disagree": 0}, "on_each_pair's_order": {"agree": 1, "disagree": 0}, "mean_difference": -0.345, "mean_absolute_difference_as_percent_of_the_mean_size": 28.9, "mean_absolute_difference_in_changes_between_members_as_percent_of_their_mean_size": 14.3}, "r²SCAN against HSE06": {"on_each_member's_sign": {"agree": 2, "disagree": 0}, "on_each_pair's_order": {"agree": 1, "disagree": 0}, "mean_difference": -0.475, "mean_absolute_difference_as_percent_of_the_mean_size": 39.7, "mean_absolute_difference_in_changes_between_members_as_percent_of_their_mean_size": 14.3}}}, {"quantity": "the level +1/0 with the passivant, in eV over the valence edge of 4H-SiC", "methods_and_checks": ["Plane-wave PAW DFT, with waves that fade out about a cutoff of 510 eV and end at 561, the one k-point (¼, ¼, ¼) and 0.01 eV of Gaussian smearing. The meta-GGA r²SCAN and the screened hybrid HSE06 each relaxed all the atoms, at a fixed lattice. The learned potential PET-MAD proposed the forms. Each defect is in its lowest held charge, and a group such as OH is whole unless a note says otherwise. A layer's band edges are calculated apart, in the same functional on a k-mesh, and lined up by the potential at its inner atoms. They are the bulk material's, and lack a thin layer's confinement, though a monolayer's are those of the lone sheet. A crystal's have r²SCAN's shift from spin–orbit coupling, which nothing else has, and a glass's lie in the tails of its bands. Against 10 measured activation energies of H₂'s reaction with dangling bonds and of the H's loss, with zero-point terms, HSE06 was 0.35 eV off on average (16% of their size). That missed our marks, but beat predicting no change between like cases. The others' mean misses were: HISS 0.36 eV (17%), r²SCAN 0.39 eV (18%). At the Si and Ge of a channel, its barriers counted from H₂ in the gas were on average 0.33 eV too low (21%), and its energies to free an H atom 0.48 eV too high (18%). Some of the measured barriers count from H₂ dissolved in the oxide, which could move that first error by 0.1 eV (6%) either way. Those are all in Si, SiGe, SiC or SiO₂, and no other material's, passivant's or step's energy was checked. r²SCAN's anharmonic X–H stretches were on average 2.6% from 12 measured ones, some of them on free surfaces. That failed our check, as it did no better between like cases than predicting no change. Against 10 measured levels of dangling bonds at Si and SiC under SiO₂, HSE06 was 0.58 eV off on average (28% of the gap). That failed our check, as it did no better between like cases than predicting no change. On Si its +1/0 levels were on average 0.31 eV too low (28%), and its 0/−1 levels 0.13 eV too high (12%). On SiC those of a C adatom over a second-layer C, which may not be the measured centre, were 2.01 eV too high (62%). On the hollow site, which was tried afterwards, its +1/0 level was 0.43 eV too low (13%), and its 0/−1 level 0.92 eV too high (28%). Against 46 measured levels of main-group defects in bulk crystals, placed in the middle of such stacks' channels, HSE06 gave a value for 43, and was 0.13 eV off on average (7% of the gap). That missed our marks, but beat predicting no change between like cases. Against 24 measured levels of transition metals placed likewise, HSE06 was 0.18 eV off on average (13% of the gap). That passed our check. Against 9 measured levels in insulators, which are less surely assigned, HSE06 gave a value for 7, and was 0.54 eV off on average (8% of the insulator's calculated gap), mostly too low. That missed our marks, but beat predicting no change between like cases. Against 36 measured valence offsets at insulators, HSE06 was 0.73 eV off on average (36% of their size), mostly too low. That missed our marks, but beat predicting no change between like cases. HSE06's isotropic hyperfine couplings were a median of 22% from 9 measured ones. That missed our marks, but beat predicting no change between like cases. For SiO₂ on the polar faces of 4H-SiC, the HSE06 barrier for holes from 4H-SiC into amorphous SiO₂, at its (0001) face, is 0.64 eV (23%) under the median of 4 laboratories' measurements, which span 1.1 eV. For SiO₂ on the polar faces of 4H-SiC, the HSE06 barrier for electrons from the valence edge of 4H-SiC into amorphous SiO₂, at its (0001) face, is 0.72 eV (12%) under one laboratory's measurement."], "members": [{"member": "2 H", "note": "In HSE06 these two charges are never the lowest together. With the passivant: In HSE06 these atoms have left their sites in the clean stack, by up to 2.5 Å: in charge +2 and +1, C181. The energies and levels of such a charge include that rearrangement. With the passivant: In HSE06's charge +2 and +1 the defect's rebonding has left Si176 short of a bond, about 5 Å away and 1.1 Å into the 4H-SiC from interface 1, the Si face, (0001), of 4H-SiC under SiO₂. In HSE06's charge +2 and +1 the defect's rebonding has left Si178 short of a bond, about 5 Å away and 0.7 Å into the 4H-SiC from interface 1, the Si face, (0001), of 4H-SiC under SiO₂. In charge +1 an unpaired electron is centred there. A carrier on such an atom counts as staying at the defect, but the place given and the model of the images don't follow it there. ", "HSE06": 0.83, "HISS": 1.11, "TASK": 0.33, "r²SCAN": 0.6}, {"member": "F", "note": "In HSE06's charge 0 the passivant has left the defect's own atoms, and bonds to Si175. In HSE06's charge −1 the passivant has left the defect's own atoms, and bonds to Si175. With the passivant: In r²SCAN charge 0 lies 1.06 eV lower, by its relaxation alone, once the defect has moved to a site nearby, which isn't counted here. With the passivant: In charge −1 the atoms ended in different forms in HSE06 and r²SCAN, so part of their difference is one of structure.", "HSE06": 1.72, "HISS": 2.02, "TASK": 1.36, "r²SCAN": 1.13}, {"member": "H", "note": "In HSE06's charge +1 the passivant has left the defect's own atoms, and bonds to Si175. In HSE06's charge 0 the passivant has left the defect's own atoms, and bonds to Si175. In HSE06's charge −1 the passivant has left the defect's own atoms, and bonds to Si175. ", "HSE06": 1.42, "HISS": 1.7, "TASK": 0.9, "r²SCAN": 0.88}, {"member": "NH", "note": "In HSE06's charge +2 the group has come apart, as H284 has left it. In HSE06's charge +1 the group has come apart, as H284 has left it. In HSE06's charge −1 the group has come apart, as H284 has left it. In HSE06's charge −2 the group has come apart, as H284 has left it. With the passivant: In HSE06 these atoms have left their sites in the clean stack, by up to 2.1 Å: in charge +2, +1, −1 and −2, C181. The energies and levels of such a charge include that rearrangement. With the passivant: In HSE06's charge +2 and +1 the defect's rebonding has left Si176 short of a bond, about 4 Å away and 0.8 Å into the 4H-SiC from interface 1, the Si face, (0001), of 4H-SiC under SiO₂. In charge +1 an unpaired electron is centred there. In HSE06's charge −2 the defect's rebonding has left Si178 short of a bond, about 3 Å away and 0.5 Å into the 4H-SiC from interface 1, the Si face, (0001), of 4H-SiC under SiO₂. A carrier on such an atom counts as staying at the defect, but the place given and the model of the images don't follow it there. ", "HSE06": 1.3, "HISS": 1.72, "TASK": 0.78, "r²SCAN": 1.03}], "agreement": {"margin": 0.05, "HISS against HSE06": {"on_each_member's_sign": {"agree": 4, "disagree": 0}, "on_each_pair's_order": {"agree": 5, "disagree": 0, "too_close_to_tell": 1}, "mean_difference": 0.32, "mean_absolute_difference_as_percent_of_the_mean_size": 24.3, "mean_absolute_difference_in_changes_between_members_as_percent_of_their_mean_size": 15.8}, "TASK against HSE06": {"on_each_member's_sign": {"agree": 4, "disagree": 0}, "on_each_pair's_order": {"agree": 6, "disagree": 0}, "mean_difference": -0.475, "mean_absolute_difference_as_percent_of_the_mean_size": 36.1, "mean_absolute_difference_in_changes_between_members_as_percent_of_their_mean_size": 17.9}, "r²SCAN against HSE06": {"on_each_member's_sign": {"agree": 4, "disagree": 0}, "on_each_pair's_order": {"agree": 5, "disagree": 1}, "mean_difference": -0.407, "mean_absolute_difference_as_percent_of_the_mean_size": 30.9, "mean_absolute_difference_in_changes_between_members_as_percent_of_their_mean_size": 48.4}}}, {"quantity": "the level 0/−1 with the passivant, in eV over the valence edge of 4H-SiC", "methods_and_checks": ["Plane-wave PAW DFT, with waves that fade out about a cutoff of 510 eV and end at 561, the one k-point (¼, ¼, ¼) and 0.01 eV of Gaussian smearing. The meta-GGA r²SCAN and the screened hybrid HSE06 each relaxed all the atoms, at a fixed lattice. The learned potential PET-MAD proposed the forms. Each defect is in its lowest held charge, and a group such as OH is whole unless a note says otherwise. A layer's band edges are calculated apart, in the same functional on a k-mesh, and lined up by the potential at its inner atoms. They are the bulk material's, and lack a thin layer's confinement, though a monolayer's are those of the lone sheet. A crystal's have r²SCAN's shift from spin–orbit coupling, which nothing else has, and a glass's lie in the tails of its bands. Against 10 measured activation energies of H₂'s reaction with dangling bonds and of the H's loss, with zero-point terms, HSE06 was 0.35 eV off on average (16% of their size). That missed our marks, but beat predicting no change between like cases. The others' mean misses were: HISS 0.36 eV (17%), r²SCAN 0.39 eV (18%). At the Si and Ge of a channel, its barriers counted from H₂ in the gas were on average 0.33 eV too low (21%), and its energies to free an H atom 0.48 eV too high (18%). Some of the measured barriers count from H₂ dissolved in the oxide, which could move that first error by 0.1 eV (6%) either way. Those are all in Si, SiGe, SiC or SiO₂, and no other material's, passivant's or step's energy was checked. r²SCAN's anharmonic X–H stretches were on average 2.6% from 12 measured ones, some of them on free surfaces. That failed our check, as it did no better between like cases than predicting no change. Against 10 measured levels of dangling bonds at Si and SiC under SiO₂, HSE06 was 0.58 eV off on average (28% of the gap). That failed our check, as it did no better between like cases than predicting no change. On Si its +1/0 levels were on average 0.31 eV too low (28%), and its 0/−1 levels 0.13 eV too high (12%). On SiC those of a C adatom over a second-layer C, which may not be the measured centre, were 2.01 eV too high (62%). On the hollow site, which was tried afterwards, its +1/0 level was 0.43 eV too low (13%), and its 0/−1 level 0.92 eV too high (28%). Against 46 measured levels of main-group defects in bulk crystals, placed in the middle of such stacks' channels, HSE06 gave a value for 43, and was 0.13 eV off on average (7% of the gap). That missed our marks, but beat predicting no change between like cases. Against 24 measured levels of transition metals placed likewise, HSE06 was 0.18 eV off on average (13% of the gap). That passed our check. Against 9 measured levels in insulators, which are less surely assigned, HSE06 gave a value for 7, and was 0.54 eV off on average (8% of the insulator's calculated gap), mostly too low. That missed our marks, but beat predicting no change between like cases. Against 36 measured valence offsets at insulators, HSE06 was 0.73 eV off on average (36% of their size), mostly too low. That missed our marks, but beat predicting no change between like cases. HSE06's isotropic hyperfine couplings were a median of 22% from 9 measured ones. That missed our marks, but beat predicting no change between like cases. For SiO₂ on the polar faces of 4H-SiC, the HSE06 barrier for holes from 4H-SiC into amorphous SiO₂, at its (0001) face, is 0.64 eV (23%) under the median of 4 laboratories' measurements, which span 1.1 eV. For SiO₂ on the polar faces of 4H-SiC, the HSE06 barrier for electrons from the valence edge of 4H-SiC into amorphous SiO₂, at its (0001) face, is 0.72 eV (12%) under one laboratory's measurement."], "members": [{"member": "F", "note": "In HSE06's charge 0 the passivant has left the defect's own atoms, and bonds to Si175. In HSE06's charge −1 the passivant has left the defect's own atoms, and bonds to Si175. With the passivant: In r²SCAN charge 0 lies 1.06 eV lower, by its relaxation alone, once the defect has moved to a site nearby, which isn't counted here. With the passivant: In charge −1 the atoms ended in different forms in HSE06 and r²SCAN, so part of their difference is one of structure.", "HSE06": 2.52, "HISS": 3.03, "TASK": 2.18, "r²SCAN": 2.05}, {"member": "H", "note": "In HSE06's charge +1 the passivant has left the defect's own atoms, and bonds to Si175. In HSE06's charge 0 the passivant has left the defect's own atoms, and bonds to Si175. In HSE06's charge −1 the passivant has left the defect's own atoms, and bonds to Si175. ", "HSE06": 2.51, "HISS": 3.02, "TASK": 2.16, "r²SCAN": 2.12}, {"member": "NH", "note": "In HSE06's charge +2 the group has come apart, as H284 has left it. In HSE06's charge +1 the group has come apart, as H284 has left it. In HSE06's charge −1 the group has come apart, as H284 has left it. In HSE06's charge −2 the group has come apart, as H284 has left it. With the passivant: In HSE06 these atoms have left their sites in the clean stack, by up to 2.1 Å: in charge +2, +1, −1 and −2, C181. The energies and levels of such a charge include that rearrangement. With the passivant: In HSE06's charge +2 and +1 the defect's rebonding has left Si176 short of a bond, about 4 Å away and 0.8 Å into the 4H-SiC from interface 1, the Si face, (0001), of 4H-SiC under SiO₂. In charge +1 an unpaired electron is centred there. In HSE06's charge −2 the defect's rebonding has left Si178 short of a bond, about 3 Å away and 0.5 Å into the 4H-SiC from interface 1, the Si face, (0001), of 4H-SiC under SiO₂. A carrier on such an atom counts as staying at the defect, but the place given and the model of the images don't follow it there. ", "HSE06": 3.06, "HISS": 3.38, "TASK": 3.04, "r²SCAN": 2.48}], "agreement": {"margin": 0.05, "HISS against HSE06": {"on_each_member's_sign": {"agree": 3, "disagree": 0}, "on_each_pair's_order": {"agree": 2, "disagree": 0, "too_close_to_tell": 1}, "mean_difference": 0.447, "mean_absolute_difference_as_percent_of_the_mean_size": 16.6, "mean_absolute_difference_in_changes_between_members_as_percent_of_their_mean_size": 34.5}, "TASK against HSE06": {"on_each_member's_sign": {"agree": 3, "disagree": 0}, "on_each_pair's_order": {"agree": 2, "disagree": 0, "too_close_to_tell": 1}, "mean_difference": -0.237, "mean_absolute_difference_as_percent_of_the_mean_size": 8.8, "mean_absolute_difference_in_changes_between_members_as_percent_of_their_mean_size": 60.0}, "r²SCAN against HSE06": {"on_each_member's_sign": {"agree": 3, "disagree": 0}, "on_each_pair's_order": {"agree": 2, "disagree": 0, "too_close_to_tell": 1}, "mean_difference": -0.48, "mean_absolute_difference_as_percent_of_the_mean_size": 17.8, "mean_absolute_difference_in_changes_between_members_as_percent_of_their_mean_size": 34.5}}}]}